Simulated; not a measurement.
{"formula": "TlAgMnCl4", "space_group": "P2_1/m", "property": "relaxed structure and formation energy", "method": {"name": "r²SCAN+U+rVV10 (U = 1.7 eV on Mn)", "program": "our DFT code", "known_error": "On oxides and halides with a U in our tests, it missed measured formation enthalpies by 0.03 eV per atom and volumes by 2% on average. Its competing phases and elements may have used any of our builds. Put on one zero, their energies agreed within 0.13 meV per atom in nine of ten, but about one magnetic run in fifty ended in another state."}, "notes": ["A learned potential took the relaxation's first steps, and DFT finished it. No distortion of lower symmetry was looked for, except any that an order of spins or orbitals brings, so the crystal may be unstable against one.", "The values with spin–orbit coupling rest on a further run, with no atom moved and the spins started along c. All the others leave it out. In our tests on six compounds, our DFT code and VASP differed by 0.01 eV per atom on average in the coupling's effect on the formation energy.", "The hull is built from a list of measured and predicted phases of these elements, in the same method. Most of those were relaxed by a learned potential and then loosely by DFT, which in a few left the potential's cell as it was.", "The energies of the metals with a U, and of O₂, F₂ and Cl₂, each have a shift that is fitted to measured formation enthalpies.", "A label such as Cl1 counts that element's sites, in the structure's order.", "The formation energy is relative to hcp Tl, fcc Ag, Mn's fitted energy and Cl₂'s fitted energy.", "Our list of phases has no other structure of this formula, so none was compared.", "In our tests on five chlorides and bromides, the gap in r²SCAN with a U was up to 1.5 eV too narrow.", "With spin–orbit coupling a gap in r²SCAN+U+rVV10 is usually too narrow, so it needn't be nearer the real one than the gap without.", "r²SCAN+U+rVV10 can choose the wrong magnetic order, or give one to a crystal that really has none."], "values": {"formation_energy_eV_per_atom": -1.155, "energy_above_hull_meV_per_atom": 79, "band_gap_eV": 3.47, "gap_is_direct": false, "least_direct_gap_eV": 3.55, "density_g_per_cm3": 4.69, "volume_Å3_per_atom": 25.77, "magnetic_order": "antiferromagnetic", "kind_of_order_is_decided_in_this_method": true, "net_moment_μB_per_formula_unit": 0.0, "formation_energy_with_spin_orbit_eV_per_atom": -1.126, "band_gap_with_spin_orbit_eV": 3.36, "dimensions_of_bonding": 3, "is_polar": false, "nearest_neighbours_Å": {"Mn–Cl": 2.34, "Ag–Cl": 2.55, "Tl–Cl": 3.12}, "neighbours": {"Tl": "9 Cl at 3.12 to 3.61 Å", "Ag": "5 Cl (1 at 2.55, 2 at 2.69 and 2 at 2.81 Å) [distorted AgCl₅ square pyramid]", "Mn": "4 Cl (2 at 2.34 and 2 at 2.40 Å) [MnCl₄ tetrahedron, angles 93 to 121°]", "Cl1": "1 Mn at 2.34 Å, 1 Ag at 2.55 Å (Mn–Cl–Ag 92°) and 1 Tl at 3.20 Å", "Cl2": "1 Mn at 2.34 Å and 4 Tl (1 at 3.12, 2 at 3.56 and 1 at 3.61 Å)", "Cl3": "1 Mn at 2.40 Å, 2 Ag at 2.69 and 2.81 Å and 2 Tl at 3.29 and 3.41 Å"}, "shortest_distances_of_other_pairs_Å": {"Ag–Mn": 3.17, "Tl–Mn": 3.75}, "lowest_mixture_of_other_formulas": [{"formula": "TlMnCl3", "space_group": "Pnma", "share_of_atoms": 0.714, "formation_energy_eV_per_atom": -1.48, "structure_is_from": "the Materials Project"}, {"formula": "AgCl", "space_group": "Fm-3m", "share_of_atoms": 0.286, "formation_energy_eV_per_atom": -0.617, "structure_is_from": "the Materials Project"}], "energy_above_that_mixture_meV_per_atom": 79}, "structure": {"cell": {"a": 6.274, "b": 6.907, "c": 8.634, "beta": 105.35}, "sites": [["Tl", "2e", 0.2287, 0.25, 0.0488], ["Ag", "2e", 0.1837, 0.25, 0.5316], ["Mn", "2e", 0.7643, 0.25, 0.6717], ["Cl", "2e", 0.5177, 0.25, 0.4149], ["Cl", "2e", 0.6332, 0.25, 0.9017], ["Cl", "4f", 0.0378, -0.0016, 0.7175]], "relaxed_in": "r²SCAN+U+rVV10 (U = 1.7 eV on Mn)", "before_relaxation": {"source": "a calculated one from the Alexandria database", "space_group": "P2_1/m", "cell": {"a": 6.455, "b": 7.374, "c": 8.655, "beta": 103.88}, "sites": [["Tl", "2e", 0.2399, 0.25, 0.0502], ["Ag", "2e", 0.1507, 0.25, 0.5158], ["Mn", "2e", 0.7637, 0.25, 0.678], ["Cl", "2e", 0.5114, 0.25, 0.4357], ["Cl", "2e", 0.6458, 0.25, 0.9119], ["Cl", "4f", 0.0217, 0.0093, 0.7162]]}}, "notes_on_the_results": {"notes": ["Through its 9 Cl, Tl shares faces with 2 Tl, 1 Ag and 1 Mn, edges with 2 Tl, 1 Ag and 2 Mn, and corners with 4 Tl, 4 Ag and 2 Mn. Through its 5 Cl, Ag shares a face with 1 Tl, edges with 1 Tl, 2 Ag and 1 Mn, and corners with 4 Tl and 3 Mn. Through its 4 Cl, Mn shares a face with 1 Tl, edges with 2 Tl and 1 Ag, and corners with 2 Tl and 3 Ag.", "Occupations of the d shells' natural orbitals, out of 1 for each spin, with U = 1.7 eV on Mn: Mn, majority 1.00 × 2, 0.99 × 3 and minority 0.08 × 2, 0.07, 0.04, 0.03.", "The band gap is indirect, from the zone-boundary point k = (0, 0.5, 0.5) to the zone-boundary point k = (0, 0, 0.5). The least direct gap lies at the zone-boundary point k = (0, 0, 0.5). Here k is in the reciprocal axes of the conventional cell."]}, "run_times": {"relaxation_and_ground_state": ["The learned potential PET-OMat, first guess at the structure, which DFT may not use (14 atoms): 10 s on 4 vCPUs (Intel Xeon).", "Our DFT code, r²SCAN+U+rVV10 single point, 5 runs (14 atoms, spin-polarised): from 12 s (30 k-points, light settings) to 18 s (24 k-points) on 4 vCPUs (Intel Xeon), summing to 74 s.", "Our DFT code, r²SCAN+U+rVV10 single point, 9 runs (spin-polarised, light settings): from 8 s (14 atoms, 36 k-points) to 15 s (28 atoms, 16 k-points) on 16 vCPUs, summing to 97 s.", "Our DFT code, r²SCAN+U+rVV10 relaxation, 4 runs (14 atoms, spin-polarised): from 7 s (24 k-points, 2 steps) to 39 s (120 k-points, 2 steps) on 16 vCPUs (Intel Xeon), summing to 80 s.", "Our DFT code, r²SCAN+U+rVV10 single point with band energies, 3 runs (14 atoms, spin-polarised): from 11 s (24 k-points, bands at 13 k-points) to 70 s (120 k-points, bands at 54 k-points) on 16 vCPUs (Intel Xeon), summing to 2.1 min.", "Our DFT code, r²SCAN+U+rVV10+SOC single point with band energies, 2 runs (14 atoms, 24 k-points): 19 s (bands at 13 k-points) and 71 s (with a search for the band edges over many further k-points) on 16 vCPUs (Intel Xeon).", "Together these used 1.9 vCPU-hours."]}}